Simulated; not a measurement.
{"formula": "LiGaSi2O6", "space_group": "C2/c", "property": "surface energy and band edges", "of": {"face": "(1 0 0)", "termination": "half a plane of LiGa, with O at 1.02 Å beneath it as cut"}, "method": {"name": "r²SCAN on a slab", "program": "dft"}, "notes": ["The cut leaves half of one plane on each side, and a face that ends in a whole plane can have very different values.", "The slab is bare and stoichiometric. A learned potential (PET-OMat) chose its cut and starting positions, from which r²SCAN relaxed it, with its middle held.", "The remaining notes are on the crystal's structure and ground state.", "The gap in r²SCAN is typically 20 to 30% too narrow, by our tests."], "caution": "Some of these results are doubtful; see the notes after them.", "structure": {"cell": {"a": 9.563, "b": 8.594, "c": 5.274, "beta": 110.34}, "sites": [["Li", "4e", 0, 0.243, 0.25], ["Ga", "4e", 0, 0.5987, 0.25], ["Si", "8f", 0.2026, 0.0912, 0.7383], ["O", "8f", 0.114, 0.4159, 0.1444], ["O", "8f", 0.133, 0.2616, 0.6707], ["O", "8f", 0.1432, -0.0034, 0.4537]], "relaxed_in": "r²SCAN", "starting_structure": "a measured one from the Crystallography Open Database", "slab": {"atoms": 100, "thickness_A": 22.4, "surface_cell": {"a": 5.27, "b": 8.59, "gamma": 90.0}}}, "values": {"surface_energy_J_per_m2": null, "ionisation_energy_eV": null, "electron_affinity_eV": null}, "ground_state": {"method": "r²SCAN", "program": "dft", "energy_above_hull_meV_per_atom": 13, "magnetic_order": "none"}, "notes_on_the_results": {"notes": ["More than 3.5 Å below the face, neighbouring atoms move 1.3 Å against each other as the slab relaxes, so it may no longer be a piece of this crystal. So its figures are unreliable, and none is given as a value.", "The cut breaks 13.2 Ga–O (1.90 to 2.09 Å) and 8.8 Li–O (2.03 to 2.15 Å) bonds per nm², besides 4.4 Li–O (2.55 Å) contacts, for the two new faces together."], "on_the_method": {"known_error": "None applies, since it gives no value."}}, "run_times": {"this_property": ["The learned potential PET-OMat, first guess at the structure, which DFT may not use (20 atoms): 9 s on 4 vCPUs (AMD EPYC).", "The learned potential PET-OMat, screening and relaxations of candidate slabs, 4 runs: from 4.4 min (at most 128 atoms, 1 face) to 11 min (at most 128 atoms, 14 faces) on 16 vCPUs, summing to 26 min.", "r²SCAN relaxation in a fixed cell, 7 runs (cell with vacuum): from 10 s (40 atoms, 12 k-points, 5 steps) to 68 s (100 atoms, 8 k-points, 11 steps) on 16 vCPUs (AMD EPYC), summing to 3.9 min.", "r²SCAN single point, 9 runs (cell with vacuum): from 13 s (60 atoms, 6 k-points) to 43 s (100 atoms, 12 k-points) on 16 vCPUs (AMD EPYC), summing to 3.5 min.", "r²SCAN single point, 4 runs: from 10 s (20 atoms, 4×4×4 k-mesh) to 18 s (40 atoms, 6 k-points, cell with vacuum) on 4 vCPUs (AMD EPYC), summing to 54 s.", "r²SCAN single point with band energies, 3 runs (cell with vacuum): from 32 s (60 atoms, 16 k-points, bands at 29 k-points) to 2.1 min (100 atoms, 12 k-points, bands at 22 k-points) on 16 vCPUs (AMD EPYC), summing to 3.8 min.", "r²SCAN single point with band energies, 2 runs (20 atoms, bands at 1 k-point): 8 s (30 k-points) and 9 s (36 k-points) on 4 vCPUs (AMD EPYC).", "HSE06 single point with band energies (20 atoms, 30 k-points, bands at 1 k-point): 13 s on 16 vCPUs (AMD EPYC).", "HSE06 single point, 2 runs (6 k-points, cell with vacuum): 36 s (40 atoms) and 66 s (60 atoms) on 16 vCPUs (AMD EPYC).", "Together these used 10 vCPU-hours.", "These runs were for 4 cuts of its faces together."]}}